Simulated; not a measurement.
{"formula": "LiBO2", "space_group": "I-42d", "property": "band gap under pressure", "method": {"name": "r²SCAN, from cells of slightly less and more volume with the shape and atoms relaxed, at 0 K", "program": "dft", "known_error": "In our tests of r²SCAN on nine mostly stiff crystals without moments, the gap's dE/d ln V was on average 1.0 eV from the measured one and its dE/dP 7 meV per GPa, though a soft crystal's error per GPa can be many times that."}, "notes": ["The remaining notes are on the crystal's structure and ground state.", "The measured crystal that matches it was made under high pressure, and may be only metastable at normal pressure.", "The gap in r²SCAN is typically 20 to 30% too narrow, by our tests."], "caution": "Some of these results are doubtful; see the notes after them.", "values": {"gap_slope_with_pressure_meV_per_GPa": 8.5, "gap_slope_with_log_volume_eV": -1.46, "least_direct_gap_slope_with_log_volume_eV": 0.14, "hydrostatic_bulk_modulus_GPa": 172}, "structure": {"cell": {"a": 4.177, "c": 6.535}, "sites": [["Li", "4a", 0, 0, 0], ["B", "4b", 0, 0, 0.5], ["O", "8d", 0.3412, 0.25, 0.125]], "relaxed_in": "r²SCAN", "starting_structure": "a measured one from the Crystallography Open Database"}, "ground_state": {"method": "r²SCAN", "program": "dft", "energy_above_hull_meV_per_atom": 0, "band_gap_eV": 8.14, "magnetic_order": "none"}, "notes_on_the_results": {"notes": ["With 2% less and more volume (steps of 0.02 in ln V), and the shape and atoms relaxed, the pressure changes by +3.59 and −3.31 GPa, which is a bulk modulus of 172 GPa. Each 1% of volume changes a by 0.33% and c by 0.34%.", "The r²SCAN gap changes by +28 meV when squeezed and by −30 meV when stretched, so dE/d ln V is −1.46 eV and dE/dP is 8.5 meV per GPa.", "The least direct gap changes by −4 meV when squeezed and by +2 meV when stretched, so its dE/d ln V is 0.14 eV and its dE/dP is −0.8 meV per GPa.", "A slope of under 1 eV in the volume is within the method's error, so even its sign is unsure."]}, "run_times": {"this_property": ["r²SCAN relaxation in a fixed cell, 5 runs (8 atoms, 9×9×9 k-mesh): from 6 s (1 step) to 14 s (3 steps) on 4 vCPUs (AMD EPYC), summing to 52 s.", "r²SCAN single point with band energies, 3 runs (8 atoms, bands at 60 k-points): from 5 s to 6 s (both of those: 144 k-points) on 4 vCPUs (AMD EPYC), summing to 17 s.", "Together these used 4.6 vCPU-minutes."]}}